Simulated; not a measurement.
{"formula": "GdYAg2O4", "space_group": "P-3m1", "property": "refractive index and optical absorption", "method": {"name": "r²SCAN by independent particles, moved to HSE06's gap, without excitons, local fields, phonons or spin–orbit coupling", "program": "dft", "known_error": "We have no test on magnets, and in our tests on 54 other crystals with direct gaps over 1.2 eV, it missed the refractive index measured below the gap by 3% on average."}, "notes": ["In a magnet one shift for all transitions is crude, and those within an ion's own shell, which colour many such crystals, are missing. r²SCAN misplaces the f levels of Gd, so the transitions from or to them are unreliable.", "The onsets share the error of HSE06's gap. In our tests on 80 compounds of Cu or Ag, HSE06 missed the measured gap by 0.35 eV on average, and was usually too narrow.", "The remaining notes are on the crystal's structure and ground state.", "The gap in r²SCAN is typically 20 to 30% too narrow, by our tests.", "r²SCAN can choose the wrong magnetic order, or give one to a crystal that really has none."], "caution": "Some of these results are doubtful; see the notes after them.", "values": {"refractive_index_at_long_wavelengths": 2.09, "electronic_permittivity": 4.37, "refractive_index_at_589_nm": 2.16, "refractive_index_at_589_nm_by_polarisation": {"across c": 2.2, "along c": 2.1}, "birefringence_at_long_wavelengths": 0.07, "birefringence_at_589_nm": 0.092, "abbe_number": 20, "onset_of_direct_absorption_at_1_per_μm_eV": 4.49, "onset_above_band_gap_eV": 0.64, "onset_of_direct_absorption_at_10_per_μm_eV": 4.57, "direct_absorption_at_589_nm_per_μm": 0, "efficiency_of_an_ideal_solar_cell_0.5_μm_thick_by_direct_absorption_percent": 0.0}, "structure": {"cell": {"a": 3.542, "c": 12.411}, "sites": [["Ag", "2d", "1/3", "2/3", 0.2517], ["Gd", "1a", 0, 0, 0], ["Y", "1b", 0, 0, 0.5], ["O", "2d", "1/3", "2/3", 0.0861], ["O", "2d", "1/3", "2/3", 0.4174]], "relaxed_in": "r²SCAN", "starting_structure": "a calculated one from the Open Quantum Materials Database"}, "ground_state": {"method": "r²SCAN", "program": "dft", "energy_above_hull_meV_per_atom": 4, "magnetic_order": "antiferromagnetic"}, "notes_on_the_results": {"notes": ["Every transition is moved up by 0.96 eV, which makes the least direct gap 3.85 eV, as in HSE06. That is also its band gap.", "The transition across r²SCAN's least direct gap is forbidden or nearly so: its Kane energy 2|p|²/m is under 0.01 eV. The first transition at that point whose mean Kane energy is 1 eV or more lies 0.68 eV higher.", "Direct absorption that is under 1 per μm, but can still matter in a thick piece, begins at the least direct gap of 3.85 eV.", "Some polarisation reaches 1 per μm at 4.48 eV, and at 4.63 eV all of them do, a spread of 0.16 eV. By axis, it is first reached at 4.48 eV across c and 4.63 eV along c.", "Up to 11 eV, the mean ε₂, smoothed by 0.1 eV, has peaks of 9.2 at 5.1 eV, 4.9 at 6.8 eV and 3.5 at 9.5 eV.", "The order of its spins splits polarisations that the given structure makes alike, so the spread of the onsets is unsure, and the birefringence may owe something to that order."]}, "run_times": {"this_property": ["HSE06 single point with band energies (16 atoms, 24 k-points, bands at 6 k-points, spin-polarised): 69 s on 16 vCPUs (AMD EPYC).", "r²SCAN single point with independent-particle optics (16 atoms, 162 k-points, 180 bands, k·p interpolation between the k-points, spin-polarised): 82 s on 16 vCPUs (AMD EPYC).", "r²SCAN single point with independent-particle optics (16 atoms, 162 k-points, 1 k-point for the optics, 62 empty bands, spin-polarised): 95 s on 16 vCPUs (Intel Xeon).", "Together these used 66 vCPU-minutes."]}}